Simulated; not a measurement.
{"title": "BH₂* → BH* + H*, at the two atoms of one dimer (Si–BH₂ and Si–H) on Si(001)-2×1, with one Ge atom just under the site", "sort": "decomposition of an adsorbed fragment", "process": "epitaxy on Si from the vapour, or its doping, pretreatment or contamination", "equation": "BH₂* → BH* + H*", "surface": "Si(001)-2×1, with one Ge atom just under the site: rows of dimers, eight to a cell. It is clean but for the reacting site. The site is the two atoms of one dimer (Si and Si), of which the first bears BH₂ and the second H. In the equation, * marks a group on the surface.", "series": [{"series": "decomposition of an adsorbed fragment, as a guest atom changes (reaction: BH₂* → BH* + H*; crystal: Si; face: (001)-2×1; cover of the other sites: none; other atom's group: H; at the two atoms of one dimer (Si–BH₂ and Si–H))", "what_changes": "a guest atom", "here": "with one Ge atom just under the site"}, {"series": "decomposition of an adsorbed fragment, as the reaction changes (crystal: Si; face: (001)-2×1; cover of the other sites: none; site: the two atoms of one dimer; other atom's group: H; a guest atom: with one Ge atom just under the site)", "what_changes": "the reaction", "here": "BH₂* → BH* + H*, at the two atoms of one dimer (Si–BH₂ and Si–H)"}], "method": {"slab": "The slab has 7 atomic layers, and was built at the bulk's r²SCAN+rVV10 lattice constants. Its lowest two layers are held, as is the underside's ending of H. The top's reconstruction and cover were chosen, and weren't tested against others. For this record DFT relaxed all but the 64 held atoms of the slab's 148 (BGeSi₁₁₁H₃₅), in a periodic cell of 15.37 by 15.37 Å at 90° (2.36 nm²) that is 22.5 Å high.", "dft": "Plane-wave PAW DFT in our DFT code, with a cutoff of 510 eV (around which the plane waves fade out), the single k-point (0.25, 0.25), Gaussian smearing of 0.02 eV and a dipole correction. Structures were converged on r²SCAN+rVV10's own forces, to 0.03 eV/Å unless a doubt says otherwise, by our optimiser, in which a learned potential only chooses the next point. Each energy is then a single point with a search for lower electronic states, magnetic ones included. The values in HSE06-D3(BJ), rev-vdW-DF2 and RPBE are such single points on r²SCAN+rVV10's structures, and not those methods' own minima or saddles. RPBE has no dispersion term, so can put a state that dispersion binds, as it does a large adsorbed molecule, far too high.", "search": "Paths were searched with the potential PET-MAD (PET-MAD-S 1.6, learned from r²SCAN without spin), with D3(BJ) added. From 13 choices of reacting atoms it relaxed 108 poses with the bonds half made, tried to climb from 16 of them to saddles, and drove the bonds from 26 other starts, and found 2 paths, repeats included. The choices were of these sorts: the group's H moves to a surface Si atom that is two bonds from its site, and its B atom bonds to a surface Si atom that is bonded to its site; the group's H moves to a surface Si atom that is two bonds from its site, and its B atom bonds to a surface Si atom that is two bonds from its site; the group's H moves to a surface Si atom that is two bonds from its site, and its B atom bonds to a surface Si atom that is three or more bonds from its site; the group's H moves to a surface Si atom that is three or more bonds from its site, and its B atom bonds to a surface Si atom that is bonded to its site; the group's H moves to a surface Si atom that is three or more bonds from its site, and its B atom bonds to a surface Si atom that is two bonds from its site; the group's H moves to a surface Si atom that is three or more bonds from its site, and its B atom bonds to a surface Si atom that is three or more bonds from its site. One of the lowest paths was then tried in DFT. Each saddle has a negative curvature in DFT, and was followed down on both sides. A lower path, or another reaction altogether, may exist.", "zero_point_terms": "They are harmonic, from the vibrations of 12 atoms at and around the reacting bonds, with all the others held. Each is for r²SCAN+rVV10's own states, and needn't suit a method whose value is between others.", "warnings": "The optimiser's points go through the program's interface for dynamics, which can warn of a trajectory's energy whenever the search jumps to an unrelated structure. A real change of electronic state at a given structure shows against its single point, and is then listed as a doubt."}, "known_errors": ["This sort of step missed our check against measurements. Against a barrier that we estimated from the measured lifetime of SiH₃ on Si(001) and an assumed prefactor, with zero-point terms added and the lowest of our mechanisms, r²SCAN+rVV10 was 0.34 eV too low (36% of its size). On the same structures the error was 0.34 eV (37%) in HSE06-D3(BJ), 0.53 eV (56%) in rev-vdW-DF2, 0.40 eV (43%) in RPBE.", "In 94 random steps of this kind, a second search with two to four times the tries found a path more than 0.1 eV lower, or one with no barrier, in 6, where barriers averaged 1.0 eV. Six slower ones hadn't ended, and neither search can find a mechanism that wasn't among its routes.", "On our structures, mostly of non-metals, VASP's single points repeated 133 of r²SCAN+rVV10's barriers to 0.008 eV on average (1% of their mean size), and 159 reaction energies to 0.012 eV (1%). A finer k-mesh moved such values by under 0.01 eV on average (under 1%), and by 0.17 eV at most.", "Energies are electronic ones, extrapolated to no smearing, with no zero-point, thermal or entropy terms and no spin–orbit coupling. They hold for this slab and coverage, and the slab's size wasn't varied for this case."], "doubts": ["Some of these results are doubtful; see the notes after them."], "reacting_bonds": {"site_and_mechanism": "the group's H moves to a surface Si atom that is three or more bonds from its site, and its B atom bonds to a surface Si atom that is two bonds from its site", "bonds_to_form": ["H147–Si10", "B146–Si15"], "bonds_to_break": ["B146–H147"]}, "outcome": "One saddle was found on the path.", "values": [{"quantity": "barrier"}, {"quantity": "reverse barrier"}, {"quantity": "reaction energy", "definition": "The energy of the path's end less that of the surface before the step. It's negative where the step releases energy. The product is the minimum in which this path ends, and may not be the lowest.", "eV": {"r²SCAN+rVV10": -0.62, "HSE06-D3(BJ)": -0.46, "rev-vdW-DF2": -0.27, "RPBE": -0.28}, "agreement": "The slab's 3 methods with dispersion agree on the sign, and span 0.35 eV, or 56% of r²SCAN+rVV10's value. RPBE, without dispersion, has the same sign as r²SCAN+rVV10.", "zero_point_term_to_add_eV": {"r²SCAN+rVV10": 0.01}}, {"quantity": "reaction energy to the lowest product found", "definition": "The same equation's energy, to the lowest product of a separate search over sites and conformers, which was built by rule and relaxed by DFT. No path to that product was calculated. This case's series take this value. Its route or site, before it relaxed: the group's B atom bridges to a Si atom of the next dimer along the row, and what it loses takes that dimer's other atom. In it Si15 is bonded to B146, Si16, Si31 and Si27; Si16 is bonded to H147, Si28, Si32 and Si15; B146 is bonded to H148, Si11, Si15 and Si27; H147 is bonded to Si16. Its total moment in r²SCAN+rVV10 is 0.0 μB, unlike that of the path's end.", "eV": {"r²SCAN+rVV10": -0.79, "HSE06-D3(BJ)": -0.71, "rev-vdW-DF2": -0.65, "RPBE": -0.66}, "agreement": "The slab's 3 methods with dispersion agree on the sign, and span 0.14 eV, or 18% of r²SCAN+rVV10's value. RPBE, without dispersion, has the same sign as r²SCAN+rVV10."}], "notes": ["Where two minima follow each other on the path, the saddle between them wasn't located. They can differ in conformation or in bonding.", "HSE06-D3(BJ)'s values are less sure, since the program warned of the surface before the step, the saddle, intermediate 1 and the path's end (dispersion reference change)."], "states": {"about": "All of these are r²SCAN+rVV10's, unless a key names another method. An atom's number is its place in the cell, and a bonded neighbour is any atom within about 1.3 times the sum of the covalent radii, which at a saddle can be a mere contact. Energies count from the surface before the step, with any arriving gas far away. An imaginary wavenumber is from DFT's curvature along a direction that the optimiser's model gave, so its size is a lower limit. Stiff vibrations are the harmonic ones above 1300 cm⁻¹, of the atoms around the reacting bonds alone. Bader's charges are left out where their basins were doubtful, and on a slab with covalent bonds between like atoms, where their signs can mislead. Löwdin's are on another scale, and are too positive by the electrons that their orbitals miss, as their mean shows. Atoms' moments are Hirshfeld's. A slab's gap and edges are those of the whole thin slab at its k-points, surface states and underside included, so they aren't the material's own. Those points omit Γ, so they can overstate even the slab's gap, and serve only to compare states. The dipole is the whole cell's, and is positive where its positive end is on top.", "in_order": [{"state": "the surface before the step", "is": "a minimum", "energy_eV": 0.0, "lengths_Å": {"H147–Si10": 4.35, "B146–Si15": 2.34, "B146–H147": 1.2}, "stiff_vibrations_per_cm": [2318, 2591], "bonded_neighbours_Å": {"Si10": "Si22 2.33, Si26 2.33, Si9 2.34", "Si15": "B146 2.34, Si27 2.36, Si16 2.38, Si31 2.38", "B146": "H147 1.20, H148 1.23, Si11 2.00, Si27 2.12, Si15 2.34", "H147": "B146 1.20"}, "loewdin_charges_e": {"Si10": 0.24, "Si15": 0.36, "B146": -0.55, "H147": 0.09, "mean of all atoms": 0.04}, "gap_eV": {"r²SCAN+rVV10": 0.62, "HSE06-D3(BJ)": 1.0}, "band_edges_from_the_vacuum_eV": {"r²SCAN+rVV10": {"highest_filled": -5.32, "lowest_empty": -4.7}, "HSE06-D3(BJ)": {"highest_filled": -5.49, "lowest_empty": -4.49}}, "dipole_e_Å": -0.31}, {"state": "the path's start", "is": "a minimum", "energy_eV": 0.0, "lengths_Å": {"H147–Si10": 4.35, "B146–Si15": 2.33, "B146–H147": 1.2}}, {"state": "the saddle", "is": "a saddle", "energy_eV": 1.97, "lengths_Å": {"H147–Si10": 1.68, "B146–Si15": 3.62, "B146–H147": 1.9}, "angles_deg": {"B146–H147–Si10": 152, "H147–B146–Si15": 138}, "imaginary_wavenumber_per_cm": 790, "stiff_vibrations_per_cm": [2682], "bonded_neighbours_Å": {"Si10": "H147 1.68, Si26 2.31, Si22 2.33, Si9 2.75", "Si15": "Si31 2.31, Si16 2.31, Si27 2.35", "B146": "H148 1.19, Si11 1.92, Si27 2.21", "H147": "Si10 1.68"}, "loewdin_charges_e": {"Si10": 0.16, "Si15": 0.23, "B146": -0.32, "H147": -0.04, "mean of all atoms": 0.04}, "moments_muB": {"cell": 0.0, "Si9": 0.16}, "gap_eV": {"r²SCAN+rVV10": 0.32, "HSE06-D3(BJ)": 0.63}, "dipole_e_Å": -0.26}, {"state": "intermediate 1", "is": "a minimum", "energy_eV": -0.62, "lengths_Å": {"H147–Si10": 1.49, "B146–Si15": 2.0, "B146–H147": 4.44}, "stiff_vibrations_per_cm": [2165, 2560], "bonded_neighbours_Å": {"Si10": "H147 1.49, Si22 2.36, Si26 2.36, Si9 2.40", "Si15": "B146 2.00, Si16 2.36, Si31 2.41, Si27 2.42", "B146": "H148 1.20, Si11 1.99, Si15 2.00, Si27 2.13", "H147": "Si10 1.49"}, "loewdin_charges_e": {"Si10": 0.17, "Si15": 0.23, "B146": -0.56, "H147": -0.04, "mean of all atoms": 0.04}, "moments_muB": {"cell": 0.0, "Si9": -0.58, "Si16": 0.57}, "gap_eV": {"r²SCAN+rVV10": 0.72, "HSE06-D3(BJ)": 1.06}, "dipole_e_Å": -0.23}, {"state": "the path's end", "is": "a minimum", "energy_eV": -0.62, "lengths_Å": {"H147–Si10": 1.49, "B146–Si15": 2.0, "B146–H147": 4.44}, "stiff_vibrations_per_cm": [2166, 2562], "bonded_neighbours_Å": {"Si10": "H147 1.49, Si22 2.36, Si26 2.36, Si9 2.40", "Si15": "B146 2.00, Si16 2.36, Si31 2.41, Si27 2.42", "B146": "H148 1.20, Si11 1.99, Si15 2.00, Si27 2.13", "H147": "Si10 1.49"}, "loewdin_charges_e": {"Si10": 0.17, "Si15": 0.23, "B146": -0.56, "H147": -0.04, "mean of all atoms": 0.04}, "moments_muB": {"cell": 2.0, "Si9": 0.58, "Si16": 0.57}, "gap_eV": {"r²SCAN+rVV10": 0.71, "HSE06-D3(BJ)": 1.05}, "dipole_e_Å": -0.23}]}, "structures": {"about": "Positions in Å of the reacting groups and the atoms that hold them, with the vacuum along +z. The slab is periodic in its plane, so two bonded atoms may be printed a cell apart. The minima and saddles are r²SCAN+rVV10's.", "the path's start": "Si9 0.63 7.69 15.25; Si10 2.85 7.69 14.53; Si11 8.56 7.84 15.03; Si15 8.69 11.43 14.71; Si16 11.00 11.49 15.29; Si22 3.71 5.65 13.80; Si26 3.75 9.72 13.81; Si27 7.81 9.60 13.51; Si31 7.79 13.48 13.88; B146 7.69 9.54 15.63; H147 6.52 9.64 15.84; H148 8.45 10.24 16.31", "the saddle": "Si9 0.93 7.73 15.41; Si10 3.62 7.76 14.85; Si11 8.38 7.54 15.05; Si15 8.67 11.59 14.51; Si16 10.87 11.51 15.22; Si22 3.80 5.72 13.74; Si26 3.74 9.74 13.66; Si27 7.62 9.61 13.79; Si31 7.77 13.59 13.80; B146 6.90 8.62 15.62; H147 5.12 7.95 15.57; H148 6.55 9.44 16.41", "the path's end": "Si9 0.82 7.69 14.94; Si10 3.22 7.69 14.97; Si11 8.53 7.94 15.08; Si15 8.45 11.37 15.04; Si16 10.81 11.48 14.90; Si22 3.71 5.71 13.80; Si26 3.76 9.67 13.79; Si27 7.79 9.63 13.48; Si31 7.79 13.40 13.92; B146 7.63 9.64 15.61; H147 3.71 7.69 16.38; H148 6.45 9.62 15.80"}, "notes_on_the_results": {"doubts": ["As relaxed, the surface differs from the surface as it was built and described: it has gained 1 Si–B bond.", "The program warned of the lowest product in HSE06-D3(BJ) (dispersion reference change).", "A lower electronic state turned up at intermediate 1 and the path's end, and was relaxed there. The path itself was followed in a higher one.", "The total spin changes between intermediate 1 and the path's end. The crossing between the spin states wasn't calculated, and may lie higher or slow the step.", "The single point of the saddle has a force of 0.13 eV/Å, where the run that made its structure had 0.02. That run had no spin, and the single point has moments."]}, "run_times": ["relaxations with the learned potential PET-MAD and D3(BJ) (148 atoms): 62 s on 8 vCPUs (Intel Xeon).", "r²SCAN+rVV10 relaxation in our DFT code, with the learned potential PET-MAD choosing the steps, 14 runs (148 atoms): 87 to 615 s each on 16 vCPUs (AMD EPYC, Intel Xeon).", "r²SCAN+rVV10 single point in our DFT code, with a search for lower electronic states, 18 runs (148 atoms): 131 to 504 s each on 16 vCPUs (AMD EPYC, Intel Xeon).", "search for the step's paths with the learned potential PET-MAD and D3(BJ) (148 atoms): 4,882 s on 16 vCPUs (Intel Xeon).", "r²SCAN+rVV10 search for saddles and their ends in our DFT code, with the learned potential PET-MAD choosing the steps (148 atoms): 815 s on 16 vCPUs (AMD EPYC).", "rev-vdW-DF2 single point in our DFT code, with a search for lower electronic states, 2 runs (148 atoms): 95 to 142 s each on 16 vCPUs (AMD EPYC, Intel Xeon).", "RPBE single point in our DFT code, with a search for lower electronic states, 2 runs (148 atoms): 72 to 77 s each on 16 vCPUs (AMD EPYC).", "HSE06-D3(BJ) single point in our DFT code, with a search for lower electronic states (148 atoms): 19 s on one H200.", "rev-vdW-DF2 single points on 3 structures in our DFT code, with a search for lower electronic states (148 atoms): 610 s on 16 vCPUs (AMD EPYC).", "RPBE single points on 3 structures in our DFT code, with a search for lower electronic states (148 atoms): 413 s on 16 vCPUs (AMD EPYC).", "HSE06-D3(BJ) single points on 3 structures in our DFT code, with a search for lower electronic states (148 atoms): 69 s on one H200.", "r²SCAN+rVV10 force constants by finite differences in our DFT code, 4 runs (148 atoms): 835 to 2,924 s each on 16 vCPUs (AMD EPYC).", "search for the lowest product with the learned potential PET-MAD and D3(BJ) (148 atoms): 821 s on 16 vCPUs (AMD EPYC).", "HSE06-D3(BJ) single point in our DFT code, with a search for lower electronic states (148 atoms): 517 s on 16 vCPUs (AMD EPYC)."]}